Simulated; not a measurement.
{"formula": "Tl5YCl8", "space_group": "C2", "property": "orbital make-up of the electronic states", "method": {"name": "r²SCAN+rVV10, with Löwdin's projections of the states", "program": "our DFT code", "known_error": "In our tests on 61 crystals, our DFT code and VASP agreed within 0.05 eV on a centre and 1 point on a share nine times in ten, but another choice of orbitals often changes a share by 10 to 60% of itself, and typically moves a centre by 0.1 eV, or by 0.3 for an early metal's d and 0.7 for a metal's p."}, "notes": ["Our DFT code projects the states on free atoms' orbitals, made orthogonal by Löwdin's method, and our own script averages over energy, so counts and shares are approximate.", "A shell's centre is the mean energy of the middle 80% of its filled states, over all its element's atoms, and its marks are the means around their 10% and 90% points. Its count includes its share of the bonds, so a formally empty shell has one too.", "Energies are from the valence-band top, and states are counted down to −17 eV. A shell may have gaps between its marks, so its centre is a mean and needn't be a level. Weight in a distant band can pull a mark far out, and the centre too.", "The shares of the highest filled and the lowest empty state are means over any states that are degenerate with them. Those within 0.3 eV can differ, since a flatter band nearby can outweigh that state.", "The rest of the states lies in shells that aren't named, such as most elements' outer s, or in no orbital, as between the atoms. Most metals' empty p shells aren't projected on, so their neighbours' counts and shares take in part of that weight.", "The d shell of Y is wide enough to take in part of the neighbours' states, so its weight in the filled states can be too high.", "These states are calculated without spin–orbit coupling, which would split Tl 6p.", "The remaining notes are on the crystal's structure and ground state.", "The gap of a halide in r²SCAN+rVV10 is typically 25 to 35% too narrow, by our tests.", "With spin–orbit coupling a gap in r²SCAN+rVV10 is usually too narrow, so it needn't be nearer the real one than the gap without."], "caution": "The crystal's structure or ground state is in some doubt; see the notes after the results.", "structure": {"cell": {"a": 12.734, "b": 9.806, "c": 9.149, "beta": 133.89}, "sites": [["Tl", "2a", 0, 0, 0], ["Tl", "4c", 0.2311, 0.163, 0.6235], ["Tl", "4c", 0.1294, 0.4035, 0.8984], ["Y", "2b", 0, 0.7195, 0.5], ["Cl", "4c", 0.0729, 0.7387, 0.8487], ["Cl", "4c", 0.0698, 0.1057, 0.7606], ["Cl", "4c", 0.1673, 0.5029, 0.5956], ["Cl", "4c", 0.2485, 0.844, 0.6733]], "relaxed_in": "r²SCAN+rVV10", "starting_structure": "a calculated one from the Alexandria database"}, "values": {"filled_shells": {"Tl 6s": {"electrons_per_atom": 1.9, "centre_eV": -3.1, "lower_mark_eV": -4.7, "upper_mark_eV": -0.4}, "Tl 6p": {"electrons_per_atom": 0.8, "centre_eV": null, "lower_mark_eV": null, "upper_mark_eV": -1.2}, "Y 4d": {"electrons_per_atom": 1.6, "centre_eV": null, "lower_mark_eV": null, "upper_mark_eV": -1.6}, "Cl 3p": {"electrons_per_atom": 5.4, "centre_eV": -2.0, "lower_mark_eV": -3.6, "upper_mark_eV": -0.7}}, "shares_within_0.3_eV_of_the_valence_band_top_percent": {"Cl 3p": 62, "Tl 6s": 33, "Tl 6p": 3, "Y 4d": 1, "the rest": 1}, "shares_within_0.3_eV_of_the_conduction_band_bottom_percent": {"Tl 6p": 72, "Y 4d": 8, "Cl 3p": 7, "Tl 6s": 2, "the rest": 10}, "shares_of_the_highest_filled_state_percent": {"Cl 3p": 64, "Tl 6s": 32, "Tl 6p": 2, "the rest": 1}, "shares_of_the_lowest_empty_state_percent": {"Tl 6p": 73, "Y 4d": 9, "Cl 3p": 6, "Tl 6s": 1, "the rest": 11}}, "ground_state": {"method": "r²SCAN+rVV10", "program": "our DFT code", "energy_above_hull_meV_per_atom": 38, "magnetic_order": "none"}, "notes_on_the_results": {"notes": ["Part of Tl 6p lies far down, among the s bands, which pull its lower mark down to −14.3 eV, and can pull its centre too, which comes out at −4.64 eV, so neither is given as a value.", "Part of Y 4d lies far down, among the s bands, which pull its lower mark down to −14.3 eV, and can pull its centre too, which comes out at −4.24 eV, so neither is given as a value.", "The remaining notes are on the crystal's structure and ground state.", "The crystal's relaxation moved far from the starting structure."]}, "run_times": {"this_property": ["Our DFT code, r²SCAN+rVV10 single point with density of states (14 atoms, 4×4×4 k-mesh, 9×9×9 k-mesh for the density of states): 1.9 min on 16 vCPUs (Intel Xeon)."]}}